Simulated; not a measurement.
{"formula": "Mg6VO8", "space_group": "Fm-3m", "property": "refractive index and optical absorption", "method": {"name": "r²SCAN+U by independent particles, moved to HSE06's gap, without excitons, local fields, phonons or spin–orbit coupling", "program": "dft", "known_error": "We have no test on magnets, and in our tests on 54 other crystals with direct gaps over 1.2 eV, it missed the refractive index measured below the gap by 3% on average."}, "notes": ["The onsets share the error of HSE06's gap. In our tests on seven magnetic oxides of Ti or V, HSE06's gap was 0.9 to 2.2 eV wider than the measured one.", "The remaining notes are on the crystal's structure and ground state.", "r²SCAN+U can choose the wrong magnetic order, or give one to a crystal that really has none.", "A U can give moments to a compound with one d electron that really has none, as it does the metal SrVO₃, and VO₂, whose ions really pair."], "caution": "Some of these results are doubtful; see the notes after them.", "structure": {"cell": {"a": 8.399}, "sites": [["Mg", "24d", 0, 0.25, 0.25], ["V", "4a", 0, 0, 0], ["O", "8c", 0.25, 0.25, 0.25], ["O", "24e", 0.2305, 0, 0]], "relaxed_in": "r²SCAN+U (U = 1 eV on V)", "starting_structure": "a calculated one from the Alexandria database"}, "values": {"refractive_index_at_long_wavelengths": 1.8, "electronic_permittivity": 3.26, "refractive_index_at_589_nm": 1.84, "abbe_number": 27, "onset_of_direct_absorption_at_1_per_μm_eV": 3.04, "onset_above_band_gap_eV": 0.28, "onset_of_direct_absorption_at_10_per_μm_eV": 4.82, "direct_absorption_at_589_nm_per_μm": 0, "efficiency_of_an_ideal_solar_cell_0.5_μm_thick_by_direct_absorption_percent": 2.1}, "ground_state": {"method": "r²SCAN+U", "program": "dft", "energy_above_hull_meV_per_atom": 25, "magnetic_order": "ferromagnetic", "kind_of_order_is_decided_in_this_method": false}, "notes_on_the_results": {"notes": ["Every transition is moved up by 1.65 eV, which makes the least direct gap 2.76 eV, as in HSE06. That is also its band gap.", "The transition across r²SCAN+U's least direct gap, at X, is forbidden or nearly so: its Kane energy 2|p|²/m is under 0.01 eV. No transition at that point up to 3.0 eV higher has a mean Kane energy of 1 eV.", "Some polarisation reaches 1 per μm at 3.02 eV, and at 3.11 eV all of them do, a spread of 0.09 eV.", "Up to 10 eV, the mean ε₂, smoothed, has 5 peaks, of which the lowest in energy and the most prominent are 0.42 at 3.2 eV, 1.1 at 5.0 eV, 1.6 at 5.9 eV and 4.6 at 8.3 eV.", "Sunlight (AM1.5G) offers 3.5 mA/cm² above the band gap of 2.76 eV, of which a film 500 nm thick on a mirror, with no reflection at its front, absorbs 0.9. With only the radiative loss of a perfect absorber with that gap, a film's efficiency would be 2.1%. That is as uncertain as the absorption near the edge.", "The shift exceeds the gap that it corrects, so the strength of the absorption near the edge is uncertain. Where that absorption is strong, the index is uncertain too, even at long wavelengths. In a magnet one shift for all transitions is crude, and those within an ion's own shell, which colour many such crystals, are missing. Its magnetic order, with its orbitals, has less symmetry than the given structure, and so adds to any difference between polarisations. Domains, or warmth, would average that part out.", "The order of its spins splits polarisations that the given structure makes alike, so the spread of the onsets is unsure, and the birefringence may owe something to that order.", "The remaining notes are on the crystal's structure and ground state.", "The magnetic order is undecided, since the lowest states are too close to rank with confidence.", "The gap depends on the order: in r²SCAN+U and on the same k-points, another state, with opposed spins and no net moment, has a gap that is 0.26 eV wider."]}, "run_times": {"this_property": ["HSE06 single point (15 atoms, 48 k-points, spin-polarised): 16 s on 16 vCPUs (AMD EPYC).", "r²SCAN+U single point with independent-particle optics, 2 runs (15 atoms, 384 k-points, spin-polarised): 29 s (1 k-point for the optics, 24 empty bands) and 2.8 min (42 empty bands) on 16 vCPUs (AMD EPYC).", "Together these used 57 vCPU-minutes."]}}